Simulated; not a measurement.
{"formula": "SrCrO4", "space_group": "I4_1/a", "property": "point defect", "of": {"defect": "P on Cr's site"}, "method": {"name": "HSE06 supercell at one k-point, with the atoms held where r²SCAN left them after a search in PBEsol, and corrected for its size", "program": "VASP 6.6.1, with our DFT code for the band gap and the permittivities, and pydefect 0.10.1 for the correction", "known_error": "Only two deep acceptors' levels were checked, which were 0.06 and 0.13 eV deeper than measured; it binds localised holes less deeply than our study in r²SCAN, by up to 2 eV in the widest gaps."}, "notes": ["Charges from +1 to −1 were calculated, in a supercell of 60 atoms whose images lie 10.3 Å apart. There, at one mean-value k-point, away from Γ, VASP relaxed ten defect structures with PBEsol, and then, with r²SCAN, the best at each charge that the defect held. A relaxation stops, often at its first step in the second functional, once it is predicted to gain under 4 meV more in the first or 8 meV in the second, and that gain is counted. One that runs out of steps may have up to 50 meV left. The size correction (after Kumagai and Oba) uses a static permittivity of 8.1 to 12.0 by axis.", "Only the nearest neighbours are listed, so longer bonds may be left out.", "In such a compound of Cr, HSE06's gap may be too wide as well as too narrow, and the levels' depths err with it.", "The remaining notes are on the crystal's structure and ground state.", "In a chromate or an alkali metal's vanadate, the gap in r²SCAN can be too wide, as four were by 15 to 23% in our tests."], "caution": "Some of these results are doubtful; see the notes after them.", "values": {"host_band_gap_eV": 3.85, "stable_charges": [0, -1], "further_charges_may_be_stable": true, "transition_levels": [{"charges": "0/-1", "above_valence_band_eV": 1.36, "below_conduction_band_eV": 2.49}]}, "structure": {"origin_choice": 2, "cell": {"a": 5.189, "c": 12.325}, "sites": [["Sr", "4a", 0, 0.25, 0.125], ["Cr", "4b", 0, 0.25, 0.625], ["O", "16f", 0.1067, 0.0101, 0.6995]], "relaxed_in": "r²SCAN", "starting_structure": "a calculated one from the Open Quantum Materials Database"}, "ground_state": {"method": "r²SCAN", "program": "our DFT code", "energy_above_hull_meV_per_atom": 14, "magnetic_order": "none"}, "notes_on_the_results": {"notes": ["VASP then ran HSE06 on two of the defect's structures and on the perfect cell, with the atoms held. Those are the states that were stable in r²SCAN or might become so, and the hybrid hasn't tested any other charge. The valence-band top is the perfect cell's highest level, moved by r²SCAN's step from its k-point to the true top, and the gap of 3.8 eV is HSE06's by our DFT code.", "As the Fermi level rises through the gap, the defect's charge goes from 0 to −1. (0/−1) lies 1.36 eV above the valence-band top and 2.49 eV below the conduction-band bottom. No positive state was found to be stable in the gap (but no starting structure put a second hole into the first one's distortion).", "Counting from the valence-band top, the study from r²SCAN's energies, in the same gap, has (0/−1) at 1.95 eV. That study's energy at a charge of 0 isn't plain r²SCAN's, whose self-interaction tends to spread a carrier. The trapped hole's energy is taken from its orbital, as calculated in the same structure without that carrier.", "At a charge of −1, it has 4 O at 1.55 Å, where Cr had 4 O at 1.64 Å. At a charge of 0, with one unpaired electron and 84% of the atoms' spin on two O, it has 4 O at 1.52 to 1.57 Å, where Cr had 4 O at 1.64 Å.", "At a charge of 0, HSE06 leaves a force of 0.9 eV/Å, net of any in the perfect cell, on an atom, so that state might gain up to some tenths of an eV by relaxing. With self-interaction taken out, the study in r²SCAN traps a hole 1.95 eV from the valence-band top, at a charge of 0. Methods can differ by half an eV or more on such a carrier, even on one structure.", "The remaining notes are on the crystal's structure and ground state.", "The crystal lies 14 meV per atom above another structure of this formula, a measured one (COD 9014695) in space group P2_1/c."]}, "run_times": {"this_property": ["Our DFT code, r²SCAN single point (12 atoms, 75 k-points): 6 s on 4 vCPUs (Intel Xeon 6975P-C).", "Our DFT code, HSE06 single point with band energies (12 atoms, 75 k-points, bands at 2 k-points): 30 s on 16 vCPUs (Intel Xeon).", "Our DFT code, r²SCAN single point with band energies (12 atoms, 128 k-points, bands at 4 k-points): 11 s on 4 vCPUs (Intel Xeon).", "Our DFT code, r²SCAN DFPT Γ-point phonons, permittivity and Born charges with their ground state (12 atoms, 128 k-points, further k-points of its own for the field's response): 23 s on 16 vCPUs (AMD EPYC).", "pydefect, finite-size charge corrections, 16 runs: 2 to 3 s each on 4 vCPUs, summing to 39 s.", "Its runs, timed or not, include those on the perfect crystal, and the semilocal search for the defect's structures."]}}